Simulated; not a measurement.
{"formula": "Ag2MgSiTe4", "space_group": "I-42m", "property": "surface energy and band edges", "of": {"face": "(1 1 0)", "termination": "half a plane of Ag, with Te at 0.18 Å beneath it as cut"}, "method": {"name": "r²SCAN+rVV10 on a slab", "program": "dft"}, "notes": ["The cut leaves half of one plane on each side, and a face that ends in a whole plane can have very different values.", "The cut breaks 7.2 Ag–Te (2.76 Å) and 3.6 Mg–Te (2.83 Å) bonds per nm², for the two new faces together.", "The slab is bare and stoichiometric. A learned potential (PET-OMat) chose its cut and starting positions, from which r²SCAN+rVV10 relaxed it.", "The values leave out spin–orbit coupling.", "The remaining notes are on the crystal's structure and ground state.", "r²SCAN+rVV10 puts Cu's and Ag's filled d levels too high, so such a compound's gap is typically 0.6 to 1.1 eV too narrow, and can close.", "With spin–orbit coupling a gap in r²SCAN+rVV10 is usually too narrow, so it needn't be nearer the real one than the gap without."], "caution": "Some of these results are doubtful; see the notes after them.", "values": {"surface_energy_J_per_m2": null, "ionisation_energy_eV": null, "electron_affinity_eV": null}, "structure": {"cell": {"a": 6.27, "c": 12.535}, "sites": [["Ag", "4d", 0, 0.5, 0.25], ["Mg", "2a", 0, 0, 0], ["Si", "2b", 0, 0, 0.5], ["Te", "8i", 0.2297, 0.2297, 0.3799]], "relaxed_in": "r²SCAN+rVV10", "starting_structure": "a calculated one, made by putting other elements into a structure from the Materials Project or the Crystallography Open Database and relaxing it with the learned potential PET-OMat", "slab": {"atoms": 24, "thickness_A": 13.3, "surface_cell": {"a": 7.68, "b": 7.68, "gamma": 109.5}}}, "ground_state": {"method": "r²SCAN+rVV10", "program": "dft", "energy_above_hull_meV_per_atom": 30, "magnetic_order": "none"}, "notes_on_the_results": {"notes": ["More than 3.5 Å below the face, neighbouring atoms move 0.5 Å against each other as the slab relaxes, so it may no longer be a piece of this crystal. So its figures are unreliable, and none is given as a value."], "on_the_method": {"known_error": "None applies, since it gives no value."}}, "run_times": {"this_property": ["The learned potential PET-OMat, first guess at the structure, which DFT may not use (8 atoms): 8 s on 4 vCPUs (AMD EPYC).", "The learned potential PET-OMat, screening and relaxations of candidate slabs, 3 runs (at most 128 atoms): from 61 s (1 face) to 5.4 min (13 faces) on 16 vCPUs, summing to 7.5 min.", "r²SCAN+rVV10 relaxation in a fixed cell (16 atoms, 16 k-points, cell with vacuum, 4 steps): 71 s on 4 vCPUs (Intel Xeon Platinum 8488C).", "r²SCAN+rVV10 relaxation in a fixed cell, 4 runs (cell with vacuum): from 38 s (24 atoms, 16 k-points, 6 steps) to 2.4 min (64 atoms, 8 k-points, 7 steps) on 16 vCPUs (AMD EPYC), summing to 6.1 min.", "r²SCAN+rVV10 single point, 5 runs: from 15 s (8 atoms, 150 k-points) to 56 s (16 atoms, 60 k-points) on 4 vCPUs, summing to 2.5 min.", "r²SCAN+rVV10 single point, 8 runs: from 21 s (24 atoms, 25 k-points, cell with vacuum) to 2.2 min (40 atoms, 64 k-points, cell with vacuum) on 16 vCPUs (AMD EPYC), summing to 8.0 min.", "r²SCAN+rVV10 single point with band energies, 2 runs (cell with vacuum): 30 s (24 atoms, 25 k-points, bands at 16 k-points) and 2.7 min (64 atoms, 10 k-points, bands at 14 k-points) on 16 vCPUs (AMD EPYC).", "r²SCAN+rVV10 single point with band energies (8 atoms, 75 k-points, bands at 1 k-point): 11 s on 4 vCPUs (AMD EPYC).", "HSE06 single point with band energies (8 atoms, 75 k-points, bands at 2 k-points): 38 s on 16 vCPUs (AMD EPYC).", "HSE06 single point, 2 runs: 37 s (8 atoms, 75 k-points) and 2.9 min (16 atoms, 9 k-points, cell with vacuum) on 16 vCPUs.", "HSE06 single point (48 atoms, 6 k-points, cell with vacuum): 2.9 h on 32 vCPUs (AMD EPYC).", "Together these used 100 vCPU-hours.", "These runs were for 4 cuts of its faces together."]}}